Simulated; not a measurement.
{"series": "Si2Cl6* → 2 SiCl3*, on the clean faces of conductors", "what_changes": "the face", "about": "These values are gathered from the members' own records, and the series may have further members that aren't given here. A pair of members is compared in the methods that have both. The methods disagree on it if two put it in opposite orders, each by more than any stated margin, and it's otherwise too close to tell if one is within that margin. Signs are counted likewise. A percentage is null where the mean size is within the margin. Agreement between methods doesn't show that they're right.", "quantities": [{"quantity": "the reaction's energy, in eV", "methods_and_checks": ["Plane-wave PAW DFT. rev-vdW-DF2 made the structures and vibrations, from starts that learned potentials proposed, and r²SCAN+rVV10, optB88-vdW and RPBE are single points on those structures. optB88-vdW is close kin to rev-vdW-DF2, so their agreement shows little, and RPBE has no dispersion, so it binds large fragments too weakly. A star marks what is adsorbed. Each fragment is alone in its cell on a clean face, where a film that grows is crowded and rough. Energies are electronic, with no zero-point energy unless they say so. Against 9 binding energies of H, O and small molecules on Ru, Rh and Ir, derived from measurements, the mean absolute error was 0.33 eV (29% of the mean size) in rev-vdW-DF2, 0.49 (43%) in r²SCAN+rVV10, 0.33 (29%) in optB88-vdW and 0.29 (25%) in RPBE. In rev-vdW-DF2, all of them were too strong. RPBE's error is mostly that of NH₃ and two alkanes, which it binds too weakly or not at all. In rev-vdW-DF2, 7 differences between them of over 0.2 eV (0.61 on average) were 25% off, and 100% had the right sign. So rev-vdW-DF2 missed our pass mark (0.2 eV and 25%, with differences under 50% off and 85% right in sign). Trends between faces are barely tested. No measured case had a halogen, a precursor or a large ligand, or was on Mo or a compound."], "members": [{"member": "C49-TiSi₂(021)", "note": "Si2Cl6* is taken as it lands from the gas, with no full bond from its Si to the slab. A form with one may be much lower, and may be the one in which it lands on another face.", "rev-vdW-DF2": -1.22, "r²SCAN+rVV10": -1.37, "optB88-vdW": -1.15, "RPBE": -0.66}, {"member": "C54-TiSi₂(111)", "note": "Si2Cl6* is taken as it lands from the gas, with no full bond from its Si to the slab. A form with one may be much lower, and may be the one in which it lands on another face.", "rev-vdW-DF2": -1.27, "r²SCAN+rVV10": -1.11, "optB88-vdW": -1.13, "RPBE": -0.56}, {"member": "C54-TiSi₂(131)", "note": "Si2Cl6* is taken as it lands from the gas, with no full bond from its Si to the slab. A form with one may be much lower, and may be the one in which it lands on another face.", "rev-vdW-DF2": -3.04, "r²SCAN+rVV10": -2.84, "optB88-vdW": -2.87, "RPBE": -2.45}, {"member": "CoSi(100)", "rev-vdW-DF2": -1.21, "r²SCAN+rVV10": -1.23, "optB88-vdW": -1.2, "RPBE": -1.46}, {"member": "CoSi₂(110)", "note": "Si2Cl6* is taken as it lands from the gas, with no full bond from its Si to the slab. A form with one may be much lower, and may be the one in which it lands on another face.", "rev-vdW-DF2": -1.6, "r²SCAN+rVV10": -1.75, "optB88-vdW": -1.42, "RPBE": -1.22}, {"member": "CoSi₂(111)", "note": "Si2Cl6* is taken as it lands from the gas, with no full bond from its Si to the slab. A form with one may be much lower, and may be the one in which it lands on another face.", "rev-vdW-DF2": -1.73, "r²SCAN+rVV10": -1.92, "optB88-vdW": -1.53, "RPBE": -0.98}, {"member": "HfSi(210)", "note": "Si2Cl6* has a pose 0.41 eV lower in rev-vdW-DF2 that counts as broken, though its Cl–Si distance is only 2.83 Å, so its energy depends on where a bond is taken to end.", "rev-vdW-DF2": -2.23, "r²SCAN+rVV10": -2.22, "optB88-vdW": -2.19, "RPBE": -2.22}, {"member": "IrSi(011)", "note": "Si2Cl6* is taken as it lands from the gas, with no full bond from its Si to the slab. A form with one may be much lower, and may be the one in which it lands on another face.", "rev-vdW-DF2": -2.55, "r²SCAN+rVV10": -2.87, "optB88-vdW": -2.31, "RPBE": -1.76}, {"member": "Mo₃Si(110)", "note": "Si2Cl6* is taken as it lands from the gas, with no full bond from its Si to the slab. A form with one may be much lower, and may be the one in which it lands on another face.", "rev-vdW-DF2": -2.06, "r²SCAN+rVV10": -1.88, "optB88-vdW": -2.0, "RPBE": -2.04}, {"member": "Mo₅Si₃(110)", "note": "Si2Cl6* is taken as it lands from the gas, with no full bond from its Si to the slab. A form with one may be much lower, and may be the one in which it lands on another face.", "rev-vdW-DF2": -1.85, "r²SCAN+rVV10": -1.78, "optB88-vdW": -1.69}, {"member": "NbSi₂(10-12)", "note": "Si2Cl6* is taken as it lands from the gas, with no full bond from its Si to the slab. A form with one may be much lower, and may be the one in which it lands on another face.", "rev-vdW-DF2": -1.34, "r²SCAN+rVV10": -1.13, "optB88-vdW": -1.14, "RPBE": -0.58}, {"member": "NiSi(010)", "note": "Si2Cl6* is taken as it lands from the gas, with no full bond from its Si to the slab. A form with one may be much lower, and may be the one in which it lands on another face.", "rev-vdW-DF2": -1.65, "r²SCAN+rVV10": -1.9, "optB88-vdW": -1.55, "RPBE": -1.12}, {"member": "NiSi(111)", "note": "Si2Cl6* is taken as it lands from the gas, with no full bond from its Si to the slab. A form with one may be much lower, and may be the one in which it lands on another face.", "rev-vdW-DF2": -1.79, "r²SCAN+rVV10": -1.95, "optB88-vdW": -1.75, "RPBE": -1.47}, {"member": "NiSi₂(111)", "note": "Si2Cl6* is taken as it lands from the gas, with no full bond from its Si to the slab. A form with one may be much lower, and may be the one in which it lands on another face.", "rev-vdW-DF2": -1.41, "r²SCAN+rVV10": -1.57, "optB88-vdW": -1.39, "RPBE": -0.98}, {"member": "PtSi(011)", "note": "Si2Cl6* is taken as it lands from the gas, with no full bond from its Si to the slab. A form with one may be much lower, and may be the one in which it lands on another face.", "rev-vdW-DF2": -1.73, "r²SCAN+rVV10": -2.02, "optB88-vdW": -1.68, "RPBE": -1.48}, {"member": "ScSi(010)", "rev-vdW-DF2": -0.89, "r²SCAN+rVV10": -0.78, "optB88-vdW": -0.86, "RPBE": -0.93}, {"member": "TaSi₂(10-12)", "note": "Si2Cl6* is taken as it lands from the gas, with no full bond from its Si to the slab. A form with one may be much lower, and may be the one in which it lands on another face.", "rev-vdW-DF2": -1.31, "r²SCAN+rVV10": -1.26, "optB88-vdW": -1.2, "RPBE": -0.76}, {"member": "TiSi(210)", "note": "Si2Cl6* is taken as it lands from the gas, with no full bond from its Si to the slab. A form with one may be much lower, and may be the one in which it lands on another face.", "rev-vdW-DF2": -2.28, "r²SCAN+rVV10": -2.06, "optB88-vdW": -2.16, "RPBE": -1.8}, {"member": "Ti₅Si₃(0001)", "note": "Si2Cl6* is taken as it lands from the gas, with no full bond from its Si to the slab. A form with one may be much lower, and may be the one in which it lands on another face. Si2Cl6* has no spin in r²SCAN+rVV10, which would make the slab a stronger magnet. Its energy includes rev-vdW-DF2's change with spin less the clean slab's, of -0.04 eV. Si2Cl6* had the program's warning on its electronic state: unconfirmed state. SiCl3* has no spin in r²SCAN+rVV10, which would make the slab a stronger magnet. Its energy includes rev-vdW-DF2's change with spin less the clean slab's, of -0.01 eV. SiCl3* had the program's warning on its electronic state: unconfirmed state.", "rev-vdW-DF2": -4.38, "r²SCAN+rVV10": -4.54, "optB88-vdW": -4.16, "RPBE": -3.66}, {"member": "ZrSi₂(021)", "note": "Si2Cl6* is taken as it lands from the gas, with no full bond from its Si to the slab. A form with one may be much lower, and may be the one in which it lands on another face. ", "rev-vdW-DF2": -1.79, "r²SCAN+rVV10": -1.94, "optB88-vdW": -1.67, "RPBE": -1.19}, {"member": "hexagonal MoSi₂(10-11)", "note": "Si2Cl6* is taken as it lands from the gas, with no full bond from its Si to the slab. A form with one may be much lower, and may be the one in which it lands on another face.", "rev-vdW-DF2": -0.83, "r²SCAN+rVV10": -0.82, "optB88-vdW": -0.78}, {"member": "tetragonal MoSi₂(110)", "rev-vdW-DF2": -1.13, "r²SCAN+rVV10": -1.01, "optB88-vdW": -1.05, "RPBE": -1.05}, {"member": "tetragonal MoSi₂(112)", "note": "Si2Cl6* is taken as it lands from the gas, with no full bond from its Si to the slab. A form with one may be much lower, and may be the one in which it lands on another face.", "rev-vdW-DF2": -1.7, "r²SCAN+rVV10": -1.85, "optB88-vdW": -1.69, "RPBE": -1.63}, {"member": "δ-Ni₂Si(100)", "note": "Si2Cl6* is taken as it lands from the gas, with no full bond from its Si to the slab. A form with one may be much lower, and may be the one in which it lands on another face.", "rev-vdW-DF2": -2.08, "r²SCAN+rVV10": -2.19, "optB88-vdW": -1.97, "RPBE": -1.87}]}, {"quantity": "the barrier, as the rise from the reactants to the highest of them, the top and the products, in eV"}]}